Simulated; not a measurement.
{"formula": "C5H7NO5S", "space_group": "P2_1/c", "property": "orbital make-up of the electronic states", "method": {"name": "r²SCAN+rVV10, with Löwdin's projections of the states", "program": "our DFT code", "known_error": "In our tests on 61 crystals, our DFT code and VASP agreed within 0.05 eV on a centre and 1 point on a share nine times in ten, but another choice of orbitals often changes a share by 10 to 60% of itself, and typically moves a centre by 0.1 eV, or by 0.3 for an early metal's d and 0.7 for a metal's p."}, "notes": ["Our DFT code projects the states on free atoms' orbitals, made orthogonal by Löwdin's method, and our own script averages over energy, so counts and shares are approximate.", "A shell's centre is the mean energy of the middle 80% of its filled states, over all its element's atoms, and its marks are the means around their 10% and 90% points. Its count includes its share of the bonds, so a formally empty shell has one too.", "Energies are from the valence-band top, and states are counted down to −12 eV. A shell may have gaps between its marks, so its centre is a mean and needn't be a level. Weight in a distant band can pull a mark far out, and the centre too.", "The shares of the highest filled and the lowest empty state are means over any states that are degenerate with them. Those within 0.3 eV can differ, since a flatter band nearby can outweigh that state.", "The rest of the states lies in shells that aren't named, such as most elements' outer s, or in no orbital, as between the atoms.", "The remaining notes are on the crystal's structure and ground state.", "In a crystal of molecules, the gap in r²SCAN+rVV10 was typically 35 to 45% narrower than by G₀W₀ in our tests."], "caution": "Some of these results are doubtful; see the notes after them.", "values": {"filled_shells": {"C 2p": {"electrons_per_atom": 2.7, "centre_eV": -4.7, "lower_mark_eV": -9.6, "upper_mark_eV": -0.7}, "H 1s": {"electrons_per_atom": 0.6, "centre_eV": -6.38, "lower_mark_eV": -10.4, "upper_mark_eV": -3.3}, "O 2p": {"electrons_per_atom": 4.8, "centre_eV": -3.17, "lower_mark_eV": -7.8, "upper_mark_eV": -0.5}, "N 2p": {"electrons_per_atom": 3.6, "centre_eV": -6.14, "lower_mark_eV": -10.6, "upper_mark_eV": -1.6}, "S 3p": {"electrons_per_atom": 1.3, "centre_eV": -6.17, "lower_mark_eV": -9.1, "upper_mark_eV": -3.5}}, "shares_within_0.3_eV_of_the_valence_band_top_percent": {"O 2p": 60, "C 2p": 30, "N 2p": 10, "the rest": 1}, "shares_within_0.3_eV_of_the_conduction_band_bottom_percent": {"C 2p": 66, "N 2p": 21, "O 2p": 9, "the rest": 4}, "shares_of_the_highest_filled_state_percent": {"C 2p": 50, "O 2p": 34, "N 2p": 14, "the rest": 1}, "shares_of_the_lowest_empty_state_percent": {"C 2p": 65, "N 2p": 21, "O 2p": 9, "the rest": 4}}, "structure": {"cell": {"a": 10.321, "b": 10.54, "c": 6.486, "beta": 97.06}, "sites": [["C", "4e", 0.0761, 0.2495, 0.3207], ["C", "4e", 0.0916, 0.117, 0.3233], ["C", "4e", 0.188, 0.1736, 0.8401], ["C", "4e", 0.2154, 0.0673, 0.3444], ["C", "4e", 0.3087, 0.2291, 0.86], ["H", "4e", 0.0081, 0.0543, 0.3089], ["H", "4e", 0.1116, 0.7428, 0.2056], ["H", "4e", 0.1788, 0.0715, 0.8393], ["H", "4e", 0.2343, 0.5334, 0.8508], ["H", "4e", 0.3759, 0.6463, 0.6207], ["H", "4e", 0.3981, 0.1749, 0.8728], ["H", "4e", 0.4121, 0.1033, 0.3746], ["O", "4e", 0.0388, 0.6937, 0.6994], ["O", "4e", 0.2175, 0.6368, 0.191], ["O", "4e", 0.3536, 0.5795, 0.5104], ["O", "4e", 0.413, 0.7402, 0.8082], ["O", "4e", 0.4293, 0.5424, 0.1794], ["N", "4e", 0.3204, 0.1436, 0.3619], ["S", "4e", 0.3543, 0.6327, 0.2846]], "relaxed_in": "r²SCAN+rVV10", "starting_structure": "a measured one from the Crystallography Open Database"}, "ground_state": {"method": "r²SCAN+rVV10", "program": "our DFT code", "energy_above_hull_meV_per_atom": 156, "magnetic_order": "none"}, "notes_on_the_results": {"notes": ["What a shell has below the lowest energy that is counted, as in the 2s bands of N, O and F, is left out, so its count can be short. That limit may run through a band here, so the marks and centres of H 1s and N 2p may depend on it.", "The remaining notes are on the crystal's structure and ground state.", "Its volume ends 8% smaller than in the measured structure from which it began. The calculation leaves out thermal and zero-point expansion."]}, "run_times": {"this_property": ["Our DFT code, r²SCAN+rVV10 single point with density of states (76 atoms, 36 k-points, 324-point k-mesh for the density of states): 3.8 min on 16 vCPUs (Intel Xeon)."]}}